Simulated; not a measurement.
{"formula": "Sr3P", "space_group": "R-3m", "property": "electric field gradients and quadrupole couplings", "method": {"name": "r²SCAN+rVV10", "program": "dft", "known_error": "These runs use the DFT code's usual PAW data, as the ground state did."}, "notes": ["The gradients are for atoms at rest. Vzz is the tensor's principal value of largest size. A coupling is the size of eQVzz/h, for the isotope's tabulated quadrupole moment Q (Stone, IAEA, INDC(NDS)-0833, 2021). A site's number counts its element's sites in the structure's order.", "The gradients are those of the magnetic state, whose order, uneven filling of the orbitals or slight distortion can give a site a gradient or an asymmetry that the structure's symmetry forbids. Where it makes a site's atoms differ, the largest is given. An NQR line leaves out the hyperfine field of that order, which would split it."], "caution": "Some of these results are doubtful; see the notes after them.", "structure": {"cell": {"a": 4.428, "c": 32.376}, "sites": [["Sr", "3a", 0, 0, 0], ["Sr", "6c", 0, 0, 0.2149], ["P", "3b", 0, 0, 0.5]], "relaxed_in": "r²SCAN+rVV10", "starting_structure": "a calculated one from the Alexandria database"}, "values": {"sites": {"Sr1": {"Vzz_1e21_V_per_m2": 0.12, "asymmetry": 0.0, "Vzz_axis": "along c", "isotope": "87Sr", "quadrupole_coupling_size_MHz": 0.862, "highest_NQR_line_MHz": 0.144}, "Sr2": {"Vzz_1e21_V_per_m2": 1.62, "asymmetry": 0.0, "Vzz_axis": "along c", "isotope": "87Sr", "quadrupole_coupling_size_MHz": 11.9, "highest_NQR_line_MHz": 1.99}, "P": {"Vzz_1e21_V_per_m2": 2.34, "asymmetry": 0.0}}}, "ground_state": {"method": "r²SCAN+rVV10", "program": "dft", "energy_above_hull_meV_per_atom": 75, "magnetic_order": "ferromagnetic", "kind_of_order_is_decided_in_this_method": false}, "notes_on_the_results": {"notes": ["At P, a coarser mesh of k-points may change the gradient by up to a quarter, or by 0.04 × 10²¹ V/m² where it is small.", "The remaining notes are on the crystal's structure and ground state.", "The magnetic order is undecided, since no order with opposed spins was tried. DFT often gives a metal weak moments that the real one lacks, so this one's may not be real."]}, "run_times": {"this_property": ["r²SCAN+rVV10 single point with electric field gradients (4 atoms, 6,272 k-points, spin-polarised): 68 s on 16 vCPUs (Intel Xeon).", "r²SCAN+rVV10 single point with electric field gradients on a coarser k-mesh as a check (4 atoms, 2,700 k-points, spin-polarised): 3.1 min on 4 vCPUs (Intel Xeon).", "Together these used 31 vCPU-minutes."]}}